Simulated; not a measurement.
{"formula": "AlCrNbO6", "space_group": "P4_2nm", "property": "band gap and magnetic moments under pressure", "method": {"name": "r²SCAN+U (U = 1 eV on Cr), from cells of slightly less and more volume with the shape and atoms relaxed, at 0 K", "program": "dft", "known_error": "In our tests of r²SCAN on nine mostly stiff crystals without moments, the gap's dE/d ln V was on average 1.0 eV from the measured one and its dE/dP 7 meV per GPa, though a soft crystal's error per GPa can be many times that, and those tests say nothing of a magnet's slopes."}, "notes": ["The remaining notes are on the crystal's structure and ground state.", "r²SCAN+U can choose the wrong magnetic order, or give one to a crystal that really has none."], "caution": "Some of these results are doubtful; see the notes after them.", "values": {"gap_slope_with_pressure_meV_per_GPa": 6.0, "gap_slope_with_log_volume_eV": -1.42, "least_direct_gap_slope_with_log_volume_eV": -1.65, "log_moment_slope_with_log_volume": 0.8, "hydrostatic_bulk_modulus_GPa": 239}, "structure": {"cell": {"a": 4.517, "c": 8.835}, "sites": [["Al", "2a", 0, 0, 0], ["Cr", "2a", 0, 0, 0.3311], ["Nb", "2a", 0, 0, 0.6613], ["O", "4c", 0.1901, 0.1901, 0.1656], ["O", "4c", 0.2021, 0.2021, 0.8377], ["O", "4c", 0.2031, 0.2031, 0.4977]], "relaxed_in": "r²SCAN+U (U = 1 eV on Cr)", "starting_structure": "a calculated one from the Alexandria database"}, "ground_state": {"method": "r²SCAN+U", "program": "dft", "energy_above_hull_meV_per_atom": 71, "band_gap_eV": 0.41, "magnetic_order": "ferromagnetic"}, "notes_on_the_results": {"notes": ["With 2% less and more volume (steps of 0.02 in ln V), and the shape and atoms relaxed, in the same magnetic order, the pressure changes by +5.01 and −4.56 GPa, which is a bulk modulus of 239 GPa. Each 1% of volume changes a by 0.37% and c by 0.25%.", "The r²SCAN+U gap changes by +26 meV when squeezed and by −31 meV when stretched, so dE/d ln V is −1.42 eV and dE/dP is 6.0 meV per GPa.", "The least direct gap changes by +31 meV when squeezed and by −35 meV when stretched, so its dE/d ln V is −1.65 eV and its dE/dP is 6.9 meV per GPa.", "The integral of the spin density's size, which is 0.28 μB per atom, changes by −1.49% when squeezed and by +1.71% when stretched, so d ln m/d ln V is 0.80. The net moment doesn't change.", "A small strain leads to a lower energy, so the structure may be unstable, and these results are for it with its symmetry kept.", "The remaining notes are on the crystal's structure and ground state.", "In our tests on oxides of tetravalent or pentavalent Cr, so narrow a gap in r²SCAN with a U was typically a quarter of HSE06's. So it may be several times too narrow, though the only one that we could set against measurement was too wide."]}, "run_times": {"this_property": ["r²SCAN+U relaxation in a fixed cell, 5 runs (18 atoms, 192 k-points, spin-polarised): from 16 s (4 steps) to 49 s (5 steps) on 16 vCPUs, summing to 2.5 min.", "r²SCAN+U single point with band energies, 3 runs (18 atoms, 192 k-points, bands at 33 k-points, spin-polarised): 11 to 17 s each on 16 vCPUs, summing to 42 s.", "Together these used 51 vCPU-minutes."]}}